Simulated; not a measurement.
{"formula": "Li2Cd3Br8", "space_group": "C2/m", "property": "refractive index and optical absorption", "method": {"name": "r²SCAN+rVV10 by independent particles, moved to HSE06's gap, without excitons, local fields, phonons or spin–orbit coupling", "program": "dft", "known_error": "In our tests on 54 crystals with direct gaps over 1.2 eV, it missed the refractive index measured below the gap by 3% on average, while Abbe numbers were about a quarter too high, and absorption near the edge was often only half the measured."}, "notes": ["The onsets share the error of HSE06's gap. In our tests on 31 oxides and halides of Zn, Cd, Ga, In, Ge, Sn or Sb, HSE06's gap was nearly always narrower than the measured one, by 0.55 eV on average.", "The remaining notes are on the crystal's structure and ground state.", "The gap of a halide in r²SCAN+rVV10 is typically 25 to 35% too narrow, by our tests."], "caution": "Some of these results are doubtful; see the notes after them.", "structure": {"cell": {"a": 13.518, "b": 8.092, "c": 6.939, "beta": 110.42}, "sites": [["Li", "4i", 0.3335, 0, 0.8801], ["Cd", "2a", 0, 0, 0], ["Cd", "4h", 0, 0.2617, 0.5], ["Br", "4i", 0.1243, 0, 0.7475], ["Br", "4i", 0.3704, 0, 0.2602], ["Br", "8j", 0.1224, 0.2364, 0.2599]], "relaxed_in": "r²SCAN+rVV10", "starting_structure": "a calculated one from the Alexandria database"}, "values": {"refractive_index_at_long_wavelengths": 1.91, "electronic_permittivity": 3.66, "refractive_index_at_589_nm": 1.96, "refractive_index_at_589_nm_by_polarisation": {"at 31° from a": 1.95, "along b": 1.96, "at 10° from c": 1.97}, "birefringence_at_long_wavelengths": 0.013, "birefringence_at_589_nm": 0.013, "abbe_number": 27, "onset_of_direct_absorption_at_1_per_μm_eV": 4.14, "onset_above_band_gap_eV": 0.19, "onset_of_direct_absorption_at_10_per_μm_eV": 5.12, "direct_absorption_at_589_nm_per_μm": 0, "efficiency_of_an_ideal_solar_cell_0.5_μm_thick_by_direct_absorption_percent": 0.0}, "ground_state": {"method": "r²SCAN+rVV10", "program": "dft", "energy_above_hull_meV_per_atom": 28, "magnetic_order": "none"}, "notes_on_the_results": {"notes": ["Every transition is moved up by 0.65 eV, which makes the least direct gap 4.02 eV, as in HSE06. The band gap in HSE06 is 3.95 eV, and without phonons nothing is absorbed between the two.", "The transition across r²SCAN+rVV10's least direct gap, at Γ, is allowed: its Kane energy 2|p|²/m is 1.82 eV, as a mean over polarisations.", "Some polarisation reaches 1 per μm at 4.03 eV, and at 4.38 eV all of them do, a spread of 0.34 eV. The first polarisation lies perpendicular to the bc plane and the last along c, 90° apart.", "Up to 11 eV, the mean ε₂, smoothed by 0.1 eV, has peaks of 3.9 at 6.4 eV, 6.5 at 7.8 eV and 4.4 at 10.5 eV.", "Spin–orbit coupling, which is left out, narrows the band gap by 0.09 eV, and may move the onsets by as much."]}, "run_times": {"this_property": ["HSE06 single point with band energies (13 atoms, 3×3×3 k-mesh, bands at 7 k-points): 39 s on 16 vCPUs (Intel Xeon).", "r²SCAN+rVV10 single point with independent-particle optics (13 atoms, 48 k-points, 125 bands, k·p interpolation between the k-points): 1.7 min on 4 vCPUs (Intel Xeon).", "r²SCAN+rVV10 single point with independent-particle optics (13 atoms, 48 k-points, 1 k-point for the optics, 28 empty bands): 50 s on 4 vCPUs (Intel Xeon).", "Together these used 21 vCPU-minutes."]}}